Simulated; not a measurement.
{"formula": "Sr2YCu2CrO8", "space_group": "P4/mmm", "property": "electric field gradients and quadrupole couplings", "method": {"name": "r²SCAN+U (U = 3 eV on Cu and 1 eV on Cr)", "program": "dft", "known_error": "In our tests on 74 crystals, none a known magnet or with a U, 83 quadrupole couplings lay typically 10% from the measured ones, but small ones can be far off, and in four salts with nearly degenerate d orbitals Fe's Mössbauer splittings were mostly 1.6 to 3 times too large."}, "notes": ["The gradients are for atoms at rest. Vzz is the tensor's principal value of largest size. A coupling is the size of eQVzz/h, for the isotope's tabulated quadrupole moment Q (Stone, IAEA, INDC(NDS)-0833, 2021). A site's number counts its element's sites in the structure's order.", "The gradients are those of the magnetic state, whose order, uneven filling of the orbitals or slight distortion can give a site a gradient or an asymmetry that the structure's symmetry forbids. Where it makes a site's atoms differ, the largest is given. An NQR line leaves out the hyperfine field of that order, which would split it.", "The remaining notes are on the crystal's structure and ground state.", "In our tests on ten oxides and oxychlorides of divalent Cu, the gap in r²SCAN with a U missed measured ones by 0.4 eV on average, and was from 1.0 too narrow to 0.4 too wide.", "r²SCAN+U can choose the wrong magnetic order, or give one to a crystal that really has none."], "caution": "The crystal's structure or ground state is in some doubt; see the notes after the results.", "values": {"sites": {"Sr": {"Vzz_1e21_V_per_m2": -1.05, "asymmetry": 0.0, "isotope": "87Sr", "quadrupole_coupling_size_MHz": 7.78, "highest_NQR_line_MHz": 1.3}, "Y": {"Vzz_1e21_V_per_m2": -1.9, "asymmetry": 0.0}, "Cu": {"Vzz_1e21_V_per_m2": -10.3, "asymmetry": 0.0, "Vzz_axis": "along c", "isotope": "63Cu", "quadrupole_coupling_size_MHz": 54.8, "highest_NQR_line_MHz": 27.4}, "Cr": {"Vzz_1e21_V_per_m2": -3.75, "asymmetry": 0.0, "isotope": "53Cr", "quadrupole_coupling_size_MHz": 13.6, "highest_NQR_line_MHz": 6.8}, "O1": {"Vzz_1e21_V_per_m2": 9.57, "asymmetry": 0.12, "isotope": "17O", "quadrupole_coupling_size_MHz": 5.92, "highest_NQR_line_MHz": 1.77}, "O2": {"Vzz_1e21_V_per_m2": 0.42, "asymmetry": 0.0, "isotope": "17O", "quadrupole_coupling_size_MHz": 0.257, "highest_NQR_line_MHz": 0.077}, "O3": {"Vzz_1e21_V_per_m2": 9.66, "asymmetry": 0.2, "isotope": "17O", "quadrupole_coupling_size_MHz": 5.98, "highest_NQR_line_MHz": 1.78}}}, "structure": {"cell": {"a": 3.848, "c": 11.027}, "sites": [["Sr", "2g", 0, 0, 0.3221], ["Y", "1a", 0, 0, 0], ["Cu", "2h", 0.5, 0.5, 0.1429], ["Cr", "1d", 0.5, 0.5, 0.5], ["O", "2e", 0, 0.5, 0.5], ["O", "2h", 0.5, 0.5, 0.3412], ["O", "4i", 0, 0.5, 0.1301]], "relaxed_in": "r²SCAN+U (U = 3 eV on Cu and 1 eV on Cr)", "starting_structure": "a calculated one from the Alexandria database"}, "ground_state": {"method": "r²SCAN+U", "program": "dft", "energy_above_hull_meV_per_atom": 71, "magnetic_order": "antiferromagnetic"}, "notes_on_the_results": {"notes": ["By Löwdin's projections, Cu's d orbitals hold 9.31 electrons, and dxy + dx²−y² − (dxz + dyz)/2 − dz² is −0.54, with z along the axis of Vzz. These counts move charge from anions to cations, so they compare only between sites with like neighbours, and to about 0.03 electron. A positive imbalance makes Vzz more positive, but uneven p orbitals, which aren't counted, often outweigh it.", "The remaining notes are on the crystal's structure and ground state.", "Against the structure on which the magnetic orders were first compared, the lowest one's relaxation strains the crystal by up to 2.6% and shifts atoms by up to 0.09 Å.", "The electrons with a U may settle in several states, and this is the lowest that a search found in this cell."]}, "run_times": {"this_property": ["r²SCAN+U single point with electric field gradients (28 atoms, 128 k-points, spin-polarised): 48 s on 16 vCPUs (Intel Xeon).", "r²SCAN+U single point (28 atoms, 128 k-points, spin-polarised): 39 s on 16 vCPUs (Intel Xeon).", "Together these used 23 vCPU-minutes."]}}